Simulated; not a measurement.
{"what": "the Al 2p and O 1s XPS lines at a defect", "defect": "Al in place of Hf", "place": "2.8 Å from the electrode's outer plane at interface 1", "stack": "monoclinic HfO₂(001) between Ti₃AlC(001) electrodes", "series": ["XPS lines: Impurities in place of the oxide's cation at interface 1, in a stack of monoclinic HfO₂(001) between Ti₃AlC(001) electrodes, by the element", "XPS lines: Al in place of the oxide's cation at the interface, for monoclinic HfO₂ between electrodes, by the electrode"], "model": "The clean cell has 276 atoms and an area of 132 Å², with sides of 11.5 and 11.6 Å. It repeats the electrode and the oxide with no vacuum, so it's a shorted capacitor with two interfaces, whose outer planes of metal are 18.8 Å apart. The electrode is 5 atomic planes of cubic antiperovskite Ti₃AlC(001), ending in its planes of Ti and Al, as a stand-in for TiAlC. It's strained by −1.7% and −3.0% in the plane, to fit the oxide, which has r²SCAN's lattice. The oxide has its exact formula, with no further oxygen for the electrode. From interface 1 to 2, its planes of 10 cations have 10, 20, 20, 20, 20, 20 and 10 O atoms before, between and after them. The learned potential PET-MAD annealed its faces from 2200 K, with springs that kept the electrode whole and the layers from mixing. r²SCAN took the lowest of 2 such stacks, tried 14 local disturbances on it (none of the last round lowered it by over 0.06 eV), and relaxed its atoms and period. It is one model, and a real interface has many structures.", "method": "XPS binding energies by ΔSCF in VASP 6.6.1, with plane waves to 420 eV and PAW potentials, in the meta-GGA r²SCAN, the meta-GGA LAK and the GGA PBEsol, each self-consistent. A binding energy is the total energy with one core electron taken from one atom, less the ground state's, with the atoms held. The valence electrons relax about the hole. The hole is spherical and has no spin, and the other core electrons are frozen, so there are no multiplets, spin–orbit splittings, satellites or widths. The structures were relaxed beforehand in our DFT code's r²SCAN. The runs have the one k-point (¼, ¼, 0), 0.2 eV of Gaussian smearing and no spin. The electron goes to the Fermi level, so the cell stays neutral. The hole's periodic images are removed by this study's own model of a Gaussian charge between grounded plates, with the oxide's calculated optical permittivity. The metal's electrons screen the hole, partly on its own atom, whose gain is counted in the bands within about 1 eV of the Fermi level. Holes are made only in the metal and within about 5.5 Å of it, since in so small a cell a further one and its images can pull the oxide's conduction band down to the Fermi level. The defect has the lowest form that a search found near its site, from starts that were built by rule or proposed by learned potentials. It's named as it was built, and its bonds show what it became. Only a few of the added and near atoms have a hole. Most near ones were picked for a bond to an added atom or for the largest change of their potential in our DFT code, so they aren't typical. The Fermi level sets its charge. Its own images are removed by that model too, with the static permittivity and a charge that is fitted to the far atoms' levels. The PAW files are Al_GW, C, Hf_sv_GW, O and Ti_sv. Where mixing didn't settle, a run went on by direct minimisation, and any error from FEXCP is that first try's.", "known_errors": "Against measurements, this study's HSE06 values (r²SCAN's at metals) were off on average by 0.32 eV (28.4%) in 55 shifts of atoms at interfaces or defects (with the right sign in 50 of the 51 of 0.3 eV or more), 0.33 eV (12.1%) in 16 shifts between layers (with the right sign in 16 of the 16 of 0.3 eV or more) and 0.42 eV (42% of a typical shift of 1 eV) in 38 lines counted from another element's or from a metal's Fermi level. Our marks are 25% with nine right signs in ten for each of the first two groups, and 0.5 eV for the third. By those, the first misses. Without GeO₂'s values, whose miss led us to change Ge's PAW file, the first group was 0.29 eV (26.6%) off, and the first misses. 49 more measured values have no calculated one. A measured peak's assignment to a bonding is itself often inferred, and some were measured on another shell, as Ga's and Ge's 3d. Of the shifts in the first two groups, O's 12 were 0.50 eV (32.1%) off. As a test of the frozen core, HSE06's shifts between gas molecules were set against all-electron ΔSCF in PySCF: Al 2p was, on average over 2 shifts, 0.15 eV (12%) off; O 1s was, on average over 15 shifts, 0.02 eV (1%) off. The oxide's binding energies include this model's interface dipole, and are probably too high: against 18 measurements, such stacks' barriers for electrons in our DFT code's HSE06 were 0.8 eV off on average (25%) with oxidised interfaces and 1.3 eV (42%) with stoichiometric ones, mostly too low. In r²SCAN, in two stacks on Ru, a 4 × 4 mesh of k-points lowered the metal's line by 0.12 to 0.13 eV, which can be most of a metal atom's shift, and six of the oxide's by up to 0.06 eV (6% of a shift of 1 eV). In four stacks, twice the area moved eight of the oxide's lines by −0.07 to +0.12 eV. It raised most those whose hole draws part of an electron into the oxide, as happens where the barrier is low. ", "notes": ["With spin, our DFT code's r²SCAN gives some of the clean stack's atoms moments of up to 0.7 μB, which these runs lack."], "conventions": "A shift is positive where the binding energy is higher, and counts from a layer's mean line in the clean stack: Al 2p from that of the electrode and O 1s from that of the monoclinic HfO₂(001). A mean line is that of the layer's regular inner atoms, with their mean initial state and the mean screening of up to three of them. In the oxide they are those 3 to 5.5 Å from the metal, which screens them more than it would a thick film, and so unevenly that this zero is uncertain by a few tenths of an eV. A shift's initial-state part is that of the core's Kohn–Sham level in the ground state, and its final-state part is the rest, which comes from how the hole is screened. Each binding energy is calculated as a difference from the same line in a gas, and put on an absolute scale by the measured Al 2p at 79.33 eV in Al(C₅H₇O₂)₃ (as given in Schaaf, Lawrence Berkeley Laboratory preprint LBL-4176, 1975, on an old scale that is probably about 0.2 eV low) and O 1s at 539.9 eV in H₂O (as given in Huang, J. Chem. Theory Comput., 20, 7990, 2024). A shift uses no measured value. Bader charges are our DFT code's, in r²SCAN, without the hole. Atoms keep their numbers in the clean stack. A depth counts from the plane that divides two layers, which an interface's own atoms can lie on either side of. Added atoms follow the last. A change is an atom's binding energy with the defect, less its own in the clean stack. Places in Å count from the defect's centre, with z across the layers.", "mean_lines_of_the_clean_stack": [{"line": "Al 2p", "layer": "electrode", "inner_atoms": 8, "of_which_a_hole_counts_in_the_mean": 1, "shift_eV": "the zero", "Al 2p binding energy from the Fermi level, eV": {"r²SCAN": 72.07, "LAK": 72.11, "PBEsol": 72.38}, "standard_deviation_of_their_initial_state_shifts_in_PBEsol_eV": 0.1}, {"line": "O 1s", "layer": "monoclinic HfO₂(001)", "inner_atoms": 40, "of_which_a_hole_counts_in_the_mean": 3, "shift_eV": "the zero", "O 1s binding energy from the Fermi level, eV": {"r²SCAN": 531.75, "LAK": 531.73, "PBEsol": 531.76}, "standard_deviation_of_their_initial_state_shifts_in_PBEsol_eV": 0.21, "part of the line that is screening by the other layers, in the continuum model, eV": -0.27}], "the_same_atoms_in_the_clean_stack": [{"atom": "O123", "place": "4.2 Å into the monoclinic HfO₂(001) from the electrode's outer plane at interface 1", "bonds_angstrom": {"Hf108": 2.085, "Hf138": 2.166, "Hf143": 2.179, "Hf114": 2.242}, "bader_charge": -1.37, "O 1s shift, eV": {"r²SCAN": 0.2, "LAK": 0.17, "PBEsol": 0.19}, "parts_of_PBEsol's_shift_eV": {"initial_state": 0.18, "final_state": 0.01}, "O 1s binding energy from the Fermi level, eV": {"r²SCAN": 531.94, "LAK": 531.9, "PBEsol": 531.95}, "its_gain_of_electrons_with_the_hole_in_r²SCAN": 0.0}, {"atom": "O129", "place": "4.2 Å into the monoclinic HfO₂(001) from the electrode's outer plane at interface 1", "bonds_angstrom": {"Hf144": 2.128, "Hf138": 2.136, "Hf109": 2.361, "Hf114": 2.379}, "bader_charge": -1.39, "O 1s shift, eV": {"r²SCAN": -0.1, "LAK": -0.1, "PBEsol": -0.11}, "parts_of_PBEsol's_shift_eV": {"initial_state": 0.03, "final_state": -0.14}, "O 1s binding energy from the Fermi level, eV": {"r²SCAN": 531.65, "LAK": 531.62, "PBEsol": 531.65}, "its_gain_of_electrons_with_the_hole_in_r²SCAN": 0.0}], "with_the_defect": [{"place": "2.8 Å into the monoclinic HfO₂(001) from the electrode's outer plane at interface 1", "new_bonds_angstrom": {"O99–Al277": 1.78, "O104–Al277": 1.77, "O120–Al277": 1.78, "O134–Al277": 1.82}, "atoms_with_a_hole": [{"atom": "Al277", "which": "added", "place": "2.8 Å into the monoclinic HfO₂(001) from the electrode's outer plane at interface 1", "bonds_angstrom": {"O104": 1.766, "O99": 1.777, "O120": 1.777, "O134": 1.824}, "bader_charge": 2.58, "Al 2p shift, eV": {"r²SCAN": 3.23, "LAK": 3.22, "PBEsol": 2.85}, "parts_of_PBEsol's_shift_eV": {"initial_state": 1.62, "final_state": 1.23}, "Al 2p binding energy from the Fermi level, eV": {"r²SCAN": 75.3, "LAK": 75.32, "PBEsol": 75.22}, "its_gain_of_electrons_with_the_hole_in_r²SCAN": 0.04}, {"atom": "O123", "which": "3.0 Å from the defect's centre", "place": "4.3 Å into the monoclinic HfO₂(001) from the electrode's outer plane at interface 1", "bonds_angstrom": {"Hf108": 1.986, "Hf138": 2.096, "Hf143": 2.124}, "bond_angles_degrees": [107, 114, 138], "bader_charge": -1.33, "O 1s shift, eV": {"r²SCAN": -0.46, "LAK": -0.48, "PBEsol": -0.43}, "parts_of_PBEsol's_shift_eV": {"initial_state": -0.5, "final_state": 0.07}, "O 1s binding energy from the Fermi level, eV": {"r²SCAN": 531.29, "LAK": 531.25, "PBEsol": 531.33}, "its_gain_of_electrons_with_the_hole_in_r²SCAN": 0.0, "change_eV": {"r²SCAN": -0.65, "LAK": -0.65, "PBEsol": -0.62}, "parts_of_PBEsol's_change_eV": {"initial_state": -0.68, "final_state": 0.06}}, {"atom": "O129", "which": "3.1 Å from the defect's centre", "place": "4.3 Å into the monoclinic HfO₂(001) from the electrode's outer plane at interface 1", "bonds_angstrom": {"Hf144": 2.04, "Hf138": 2.07, "Hf109": 2.213}, "bond_angles_degrees": [107, 109, 110], "bader_charge": -1.34, "O 1s shift, eV": {"r²SCAN": -0.43, "LAK": -0.43, "PBEsol": -0.41}, "parts_of_PBEsol's_shift_eV": {"initial_state": -0.43, "final_state": 0.02}, "O 1s binding energy from the Fermi level, eV": {"r²SCAN": 531.32, "LAK": 531.3, "PBEsol": 531.35}, "its_gain_of_electrons_with_the_hole_in_r²SCAN": 0.0, "change_eV": {"r²SCAN": -0.33, "LAK": -0.33, "PBEsol": -0.3}, "parts_of_PBEsol's_change_eV": {"initial_state": -0.46, "final_state": 0.16}}], "near_atoms_angstrom": {"Al277": [0.0, 0.0, 0.0], "O104": [-0.51, 1.42, -0.91], "O99": [1.51, -0.37, -0.86], "O120": [-1.47, -0.89, 0.46], "O134": [0.04, 0.62, 1.71], "O123": [2.54, -0.33, 1.48], "Hf140": [-1.94, 0.15, 2.35], "O129": [0.65, -2.62, 1.47], "Ti86": [1.61, -0.98, -2.75], "O125": [-2.43, 2.05, 1.0], "Hf110": [-1.16, 3.15, -0.18], "Hf108": [3.34, 0.47, -0.15], "Al93": [-1.12, -0.98, -3.12], "Ti92": [-1.08, 1.76, -2.8], "Hf143": [1.72, 1.1, 2.82], "Hf111": [-3.19, -1.69, -0.06], "O119": [0.61, 3.64, 0.55]}, "PBEsol's initial-state changes of the near atoms' lines, with no hole, eV": {"O104 1s": -0.14, "O99 1s": 0.0, "O120 1s": -0.08, "O134 1s": -0.07, "O123 1s": -0.68, "Hf140 4f": 0.14, "O129 1s": -0.46, "Ti86 2p": 0.23, "O125 1s": -0.09, "Hf110 4f": -0.02, "Hf108 4f": -0.08, "Al93 2p": -0.01, "Ti92 2p": -0.02, "Hf143 4f": -0.14, "Hf111 4f": 0.04, "O119 1s": -0.02}}], "agreement_of_the_functionals_on_the_changes": {"margin": 0.1, "all methods": {"on_each_atom's_sign": {"agree": 2, "disagree": 0}, "on_each_pair's_order": {"agree": 1, "disagree": 0}}, "LAK against r²SCAN": {"on_each_atom's_sign": {"agree": 2, "disagree": 0}, "on_each_pair's_order": {"agree": 1, "disagree": 0}, "mean_difference": 0.0, "mean_absolute_difference_as_percent_of_the_mean_size": 0.0, "mean_absolute_difference_in_changes_between_atoms_as_percent_of_their_mean_size": 0.0}, "PBEsol against r²SCAN": {"on_each_atom's_sign": {"agree": 2, "disagree": 0}, "on_each_pair's_order": {"agree": 1, "disagree": 0}, "mean_difference": 0.03, "mean_absolute_difference_as_percent_of_the_mean_size": 6.1, "mean_absolute_difference_in_changes_between_atoms_as_percent_of_their_mean_size": 0.0}}, "median minutes for one hole on 32 CPUs, with each functional starting from the last one's orbitals": {"PBEsol": 26.6, "r²SCAN": 12.4, "LAK": 19.6}, "run_times": ["single points of the ground state in VASP, in PBEsol, then r²SCAN, then LAK, 2 runs (276 atoms): 2,290 to 4,278 s each on 32 vCPUs (AMD EPYC, Intel Xeon).", "single points with a core hole in VASP, in PBEsol, then r²SCAN, then LAK, 9 runs (276 atoms): 1,749 to 5,839 s each on 32 vCPUs (AMD EPYC, Intel Xeon)."]}